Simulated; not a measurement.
{"material": "amorphous Ni₆₇Ir₂₂Al₆P₅", "family": "amorphous metals", "design": {"base": "Ni", "second": "Al", "second_percent": 6, "third": "P", "third_percent": 5, "fourth": "Ir", "fourth_percent": 22}, "nominal_atomic_percent": {"Al": 6.0, "Ir": 22.0, "Ni": 67.0, "P": 5.0}, "method": "One cell of this glass, which learned potentials quenched from the melt and DFT then relaxed. One cell's values scatter about the glass's. So fast a quench leaves more disorder than a real glass has, and the composition may really crystallise or unmix. VASP then calculated the cells in r²SCAN at one k-point, without spin. A cell counts as relaxed if no force is over 0.15 eV/Å. For the moduli, our DFT code relaxed the atoms of this cell further, to a tolerance of 0.01 eV/Å, in r²SCAN at one k-point, at VASP's volume and with spin treated as in VASP. No atom moved by more than 0.06 Å. Our DFT code then relaxed the atoms again under each of six strains, at ±1%. A cell gives no moduli if an atom then moves by over 0.15 Å. One k-point is coarse for a metal, so a finer mesh could move the moduli either way. The moduli are Voigt's averages, an upper bound. Neighbours are counted within the mean of their solid-angle shells (but within 0.4 Å of the sum of their covalent radii for a pair of B or P with B, Si, P or Ge), and their means are over the atoms. The mean bond length averages each kind of bond's median. The formation energy is from the elements' crystals and molecules, whose runs had their own cutoff and k-meshes, with no correction.", "check_against_measurements": {"summary": "Against measurements on amorphous metals, this method's mean error, and its root-mean-square error in a change, were: density 3% high and 9% (31 cases); Young's modulus 9% low and 17% (58 cases, and 2 with no value). Over amorphous materials of all sorts, they were 1% high and 2% for 50 bond lengths, and 1% high and 13% for 53 coordination numbers. No formation energy or thermal conductivity was compared. Magnetisations were compared almost only for alloys rich in Fe, Co and Ni. The spins start parallel, so a dilute alloy can keep a moment here and really be no ferromagnet, as Co₄₅Y₅₅ did, with 0.12 T. Moduli for which DFT relaxed the atoms under strain, as here, weren't compared with measurements. In those that were, a learned potential proposed how the atoms shift, which relaxes them less fully, and so gives stiffer values. So this record's method is probably further below measured moduli, on average, than that comparison shows.", "properties": {"density": {"bar": "missed, with an error in a change of 9%, against a bar of 5.5% and 80% for predicting no change", "least_change_taken_as_resolved": "10%"}, "Young's modulus": {"bar": "unchecked", "least_change_taken_as_resolved": "22%"}}}, "atoms_in_the_cell": {"Al": 6, "Ir": 23, "Ni": 69, "P": 5}, "density_g_per_cm3": 11.952, "youngs_modulus_gpa": 108.055, "mean_coordination": 11.922, "mean_bond_length_angstrom": 2.527, "formation_energy_ev_per_atom": -0.005, "bulk_modulus_gpa": 224.69, "shear_modulus_gpa": 38.052, "failures": [], "structure_from_the_learned_potential": {"cubic_cell_side_angstrom": 10.67, "positions_angstrom": {"Al": [[9.003, 9.743, 1.701], [1.516, 2.713, 4.859], [4.987, 6.615, 5.205], [10.465, 9.702, 5.053], [1.266, 6.596, 3.095], [9.156, 5.965, 10.636]], "Ir": [[3.878, 3.5, 4.261], [7.343, 0.079, 0.202], [8.323, 9.941, 6.34], [9.865, 1.196, 10.396], [3.271, 1.934, 8.865], [1.883, 0.136, 5.679], [10.112, 9.355, 10.161], [8.117, 6.582, 8.321], [2.561, 8.609, 1.349], [4.923, 1.051, 1.069], [6.859, 6.158, 1.406], [5.214, 3.09, 9.966], [2.601, 5.601, 4.996], [8.044, 3.949, 1.675], [1.848, 4.011, 2.64], [1.843, 8.961, 7.609], [3.265, 6.697, 7.289], [0.946, 2.878, 9.515], [8.3, 8.866, 3.93], [5.734, 8.933, 4.417], [0.304, 8.864, 2.783], [6.551, 0.68, 5.105], [4.352, 8.726, 8.599]], "Ni": [[7.584, 2.531, 3.651], [0.908, 6.08, 6.742], [3.545, 2.197, 6.272], [8.712, 3.469, 5.484], [2.359, 9.941, 3.48], [1.281, 0.331, 9.25], [5.786, 7.032, 7.477], [7.054, 4.83, 9.844], [9.247, 3.587, 10.185], [8.888, 1.497, 1.894], [0.334, 7.238, 8.981], [0.493, 0.874, 3.407], [9.946, 7.128, 4.491], [6.826, 8.965, 8.872], [8.215, 4.02, 7.753], [8.85, 0.612, 4.092], [10.275, 4.991, 8.57], [1.548, 8.035, 5.214], [7.577, 7.596, 5.979], [7.476, 2.227, 9.235], [6.184, 4.446, 3.391], [7.969, 8.025, 0.062], [9.278, 5.69, 6.27], [5.817, 9.759, 6.847], [5.412, 0.334, 9.214], [4.527, 4.564, 6.426], [2.907, 1.522, 2.906], [3.735, 8.812, 5.935], [9.974, 2.977, 3.496], [10.252, 5.059, 2.123], [8.399, 0.143, 8.642], [6.923, 5.269, 5.955], [4.183, 5.584, 2.981], [4.138, 3.395, 1.744], [8.554, 5.136, 3.869], [3.276, 10.402, 10.298], [10.24, 1.538, 5.71], [4.665, 7.366, 1.533], [4.506, 9.762, 2.49], [7.928, 1.704, 6.786], [4.175, 0.274, 4.782], [1.071, 0.114, 1.204], [10.155, 7.981, 6.757], [9.014, 7.152, 2.22], [6.902, 6.776, 3.779], [5.282, 9.247, 0.214], [2.945, 4.227, 10.15], [5.605, 1.741, 7.416], [2.597, 5.979, 1.274], [5.829, 7.053, 9.971], [1.363, 1.868, 7.292], [9.755, 2.16, 8.11], [3.655, 0.088, 7.424], [6.698, 8.54, 2.037], [3.471, 7.798, 3.66], [6.096, 3.046, 5.468], [6.853, 0.132, 2.711], [0.293, 2.683, 1.33], [10.506, 10.487, 7.442], [0.736, 4.974, 0.09], [0.202, 4.915, 4.565], [4.707, 5.237, 8.728], [5.337, 1.878, 3.318], [0.374, 7.262, 0.816], [3.175, 6.968, 9.937], [2.533, 1.957, 0.584], [2.406, 4.084, 7.507], [0.087, 3.76, 6.619], [4.83, 5.247, 0.512]], "P": [[6.872, 2.272, 0.715], [8.927, 8.687, 8.336], [1.663, 8.81, 9.934], [6.106, 3.829, 7.765], [1.782, 5.616, 8.857]]}}, "structure_relaxed_by_dft": {"cubic_cell_side_angstrom": 10.688, "positions_angstrom": {"Al": [[8.996, 9.797, 1.688], [1.532, 2.749, 4.899], [5.017, 6.635, 5.178], [10.503, 9.685, 5.076], [1.312, 6.631, 3.089], [9.158, 5.954, 0.001]], "Ir": [[3.877, 3.488, 4.257], [7.359, 0.138, 0.185], [8.356, 9.955, 6.372], [9.918, 1.18, 10.466], [3.26, 1.913, 8.89], [1.864, 0.185, 5.643], [10.191, 9.349, 10.201], [8.095, 6.606, 8.347], [2.54, 8.59, 1.336], [4.932, 1.08, 1.088], [6.855, 6.151, 1.411], [5.238, 3.107, 9.902], [2.621, 5.59, 4.999], [8.038, 3.954, 1.715], [1.867, 4.043, 2.663], [1.82, 8.983, 7.613], [3.257, 6.726, 7.273], [0.951, 2.847, 9.562], [8.329, 8.897, 3.931], [5.742, 8.965, 4.375], [0.261, 8.879, 2.775], [6.576, 0.674, 5.121], [4.357, 8.774, 8.583]], "Ni": [[7.606, 2.555, 3.686], [0.89, 6.073, 6.762], [3.584, 2.22, 6.307], [8.68, 3.462, 5.54], [2.337, 9.933, 3.484], [1.272, 0.323, 9.261], [5.784, 7.067, 7.482], [7.103, 4.84, 9.891], [9.296, 3.583, 10.272], [8.913, 1.534, 1.927], [0.301, 7.196, 9.033], [0.493, 0.9, 3.42], [9.971, 7.144, 4.496], [6.823, 9.065, 8.868], [8.226, 4.054, 7.807], [8.867, 0.612, 4.109], [10.307, 4.956, 8.61], [1.573, 7.994, 5.243], [7.576, 7.623, 5.998], [7.538, 2.235, 9.259], [6.198, 4.492, 3.472], [8.006, 8.053, 0.033], [9.278, 5.704, 6.284], [5.809, 9.757, 6.82], [5.358, 0.368, 9.28], [4.538, 4.607, 6.425], [2.941, 1.519, 2.94], [3.744, 8.825, 5.918], [10.004, 3.022, 3.543], [10.269, 5.098, 2.157], [8.514, 0.126, 8.694], [6.932, 5.281, 5.992], [4.153, 5.567, 2.927], [4.15, 3.401, 1.732], [8.584, 5.13, 3.915], [3.244, 10.401, 10.35], [10.255, 1.572, 5.693], [4.677, 7.389, 1.511], [4.489, 9.765, 2.447], [7.939, 1.69, 6.849], [4.182, 0.285, 4.779], [1.111, 0.098, 1.242], [10.158, 7.993, 6.795], [9.016, 7.18, 2.21], [6.96, 6.799, 3.779], [5.307, 9.274, 0.192], [2.961, 4.207, 10.113], [5.623, 1.683, 7.435], [2.587, 5.991, 1.21], [5.888, 7.078, 9.986], [1.366, 1.901, 7.295], [9.792, 2.186, 8.139], [3.635, 0.098, 7.397], [6.734, 8.552, 2.029], [3.508, 7.817, 3.645], [6.075, 3.025, 5.505], [6.866, 0.133, 2.718], [0.306, 2.692, 1.377], [10.547, 10.56, 7.408], [0.746, 4.946, 0.127], [0.228, 4.967, 4.584], [4.758, 5.281, 8.72], [5.372, 1.917, 3.335], [0.356, 7.248, 0.849], [3.234, 6.993, 9.921], [2.551, 1.95, 0.617], [2.388, 4.097, 7.469], [0.044, 3.777, 6.612], [4.826, 5.26, 0.476]], "P": [[6.847, 2.329, 0.694], [8.952, 8.688, 8.401], [1.704, 8.762, 9.915], [6.115, 3.804, 7.75], [1.809, 5.617, 8.88]]}}, "run_times": ["tight r²SCAN relaxation in our DFT code, 6 runs (97 to 103 atoms): 40 to 155 s each on 16 vCPUs (AMD EPYC).", "r²SCAN relaxations in our DFT code at a strain of each sign, 23 runs (97 to 103 atoms): 65 to 480 s each on 16 vCPUs (AMD EPYC, Intel Xeon)."]}